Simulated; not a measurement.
{"material": "Cr on ZnSe(110)", "family": "semiconductors under one contact", "design": {"semiconductor": "ZnSe", "face": "(110)", "contact": "Cr"}, "name": "Cr on ZnSe(110)", "semiconductor": "ZnSe", "semiconductor_face": "(110)", "contact": "Cr", "contact_structure": "bcc", "contact_space_group": "Im-3m", "spin": "none, so any magnetic order is left out", "terminating_element": null, "segregated_element": null, "method": "Periodic cells of alternating semiconductor and contact, each with two interfaces and its own orientation of the contact, which takes the strain. The learned potential PET-MAD chose each cell's endings and arrangement. Our DFT code then relaxed all but the semiconductor's middle in r²SCAN (PAW, 480 eV). A barrier joins r²SCAN's Fermi level to the bulk's HSE06 band edges through the electrostatic potential in that middle, with spin–orbit coupling in the valence edge. It and the interface energy are means of the cell's two interfaces. The interface energy is against the bulk semiconductor and the strained contact, whose strain energy is the learned potential's, at the chemical potentials given, which are in the middle of any range that is left free, and against the pure element for any added atoms. That with no reservoir has each cell at the potentials that favour it least, of those that the two crystals allow. A relaxation has settled once its forces are under 0.12 eV/Å and the next step promises under 0.03 eV, or once they are under 0.35 eV/Å and two steps have gained under 0.03 eV.", "check_against_measurements": {"summary": "The calculated electron barriers were compared with 84 published values, for cleanly laid metals and a few silicides on 16 semiconductors, and their difference between two semiconductors under one contact was 0.42 eV off (root mean square), or 0.38 eV without two partly finished cases. Diamond, SiC, GaN and ZnO were then set aside, as their barriers had been 0.6 to 1.2 eV off in separate checks of changing the contact, and on the other eleven it was 0.30 eV off, against 0.58 eV for predicting none, with barriers that were 0.16 eV too low on average, and nearly 0.4 eV on ZnS, ZnTe and CdTe. The difference between two contacts on one III–V crystal was worse than predicting none, and so was that between two nitrides or other such compounds on Si or Ge. On Ge, counting a later comparison, six of the seven contacts that were calculated under 0.35 eV measure 0.49 to 0.60. The ordered alloys, InAs, GaSb, AlSb, AlP, BP, BAs, BeTe, CdSe, the polar faces of CdS, compound contacts on any of these but Si and Ge, hole barriers, interface energies and the effect of changing the face are unchecked.", "properties": {"electron barrier": {"bar": "missed, with an error in a change of 0.42 eV, against a bar of 0.40 and 1.50 for predicting no change, once two partly finished cases are counted", "least_change_taken_as_resolved": "0.45 eV"}}, "failed": {"a barrier's change between two contacts on one III–V crystal": "an error in a change of 0.22 eV, against a bar of 0.40 and 0.17 for predicting no change", "a barrier's change between two nitrides or other such compounds on Si or Ge": "an error in a change of 0.36 eV, against a bar of 0.40 and 0.26 for predicting no change"}}, "notes": ["every interface is clean and at 0 K; the search lets the outer 3 to 4 Å of each crystal mix, which for a reactive metal can take up most or all of the contact, as that may be only 11 Å thick", "the search is short and can miss the lowest arrangement, and the barriers have no image lowering or band bending", "the k-mesh is shifted to leave out the zone's centre, so states at a band's very edge aren't sampled; a negative barrier means that the Fermi level lies in the band, and its size is rough", "VASP supplied the band edges' small steps from the k-mesh to the true extrema, and the spin–orbit shift"], "caution": "Some of these results are doubtful; see the notes after them.", "electron_barrier_eV": 0.86, "hole_barrier_eV": 1.43, "hse06_band_gap_eV": 2.29, "interface_energy_J_per_m2": 1.57, "interface_energy_with_no_reservoir_J_per_m2": 2.5, "values_are": "means over the cells", "cells_without_a_result": 0, "barrier_standard_error_eV": 0.24, "barrier_standard_error_is": "from these cells' scatter", "chemical_potentials_against_the_elements_eV": {"Zn": -0.85, "Se": -0.85, "Cr": 0.0}, "cells": [{"contact_face": "(110)", "contact_strains_percent": [0.1, 0.1], "area_angstrom2": 45.4, "formula": "Cr56Se29Zn22", "electron_barrier_eV": 1.09, "hole_barrier_eV": 1.2, "interface_energy_J_per_m2": 1.44, "rough_electron_barriers_at_the_semiconductors_upper_and_lower_faces_from_the_field_in_its_middle_eV": [1.23, 0.96], "k_mesh": [4, 4, 1], "largest_force_eV_per_angstrom": 0.019, "relaxation_settled": true, "thickest_mixed_layer_angstrom": 0.0, "contact_atoms": 56, "contact_atoms_over_3.6_angstrom_from_the_semiconductors": 40, "structure_from_the_learned_potential": {"lattice_angstrom": [[4.007, 5.667, 0.0], [-4.007, 5.667, 0.0], [-2.005, -1.874, 41.806]], "species": ["Cr", "Cr", "Cr", "Cr", "Cr", "Cr", "Cr", "Cr", "Cr", "Cr", "Cr", "Cr", "Cr", "Cr", "Cr", "Cr", "Se", "Se", "Se", "Se", "Se", "Se", "Zn", "Zn", "Zn", "Zn", "Se", "Se", "Se", "Se", "Zn", "Zn", "Se", "Se", "Zn", "Zn", "Se", "Se", "Zn", "Zn", "Se", "Se", "Zn", "Zn", "Se", "Se", "Zn", "Zn", "Se", "Se", "Zn", "Zn", "Se", "Se", "Zn", "Zn", "Se", "Se", "Zn", "Zn", "Zn", "Zn", "Se", "Se", "Se", "Se", "Se", "Cr", "Cr", "Cr", "Cr", "Cr", "Cr", "Cr", "Cr", "Cr", "Cr", "Cr", "Cr", "Cr", "Cr", "Cr", "Cr", "Cr", "Cr", "Cr", "Cr", "Cr", "Cr", "Cr", "Cr", "Cr", "Cr", "Cr", "Cr", "Cr", "Cr", "Cr", "Cr", "Cr", "Cr", "Cr", "Cr", "Cr", "Cr", "Cr", "Cr"], "cartesian_positions_angstrom": [[0.018, 8.43, -17.185], [0.019, 2.763, -17.185], [-0.01, 11.264, -17.185], [-0.009, 5.597, -17.185], [2.008, 7.014, -17.138], [-1.999, 7.013, -17.138], [-1.999, 4.18, -17.139], [2.008, 4.18, -17.138], [0.005, 9.852, -15.178], [0.004, 4.185, -15.178], [0.006, 7.019, -15.172], [0.006, 1.352, -15.172], [2.036, 8.437, -15.152], [-1.971, 8.437, -15.152], [1.982, 5.602, -15.147], [-2.025, 5.602, -15.147], [0.501, 8.439, -13.332], [0.501, 2.772, -13.332], [3.517, 5.598, -13.326], [-0.49, 5.598, -13.326], [-2.0, 7.177, -10.155], [2.007, 7.177, -10.155], [0.0, 6.04, -9.564], [0.0, 0.373, -9.564], [-2.003, 8.462, -8.076], [2.004, 8.462, -8.076], [-0.001, 4.224, -8.005], [-0.001, 9.891, -8.005], [-2.004, 7.084, -6.011], [2.004, 7.084, -6.011], [0.0, 0.0, -6.011], [0.0, 5.667, -6.011], [0.0, 9.918, -4.007], [0.0, 4.25, -4.007], [-2.004, 8.501, -4.007], [-2.004, 2.834, -4.007], [-2.004, 7.084, -2.004], [2.004, 7.084, -2.004], [0.0, 0.0, -2.004], [0.0, 5.667, -2.004], [0.0, 9.918, 0.0], [0.0, 4.25, 0.0], [-2.004, 8.501, 0.0], [-2.004, 2.834, 0.0], [-2.004, 7.084, 2.004], [2.004, 7.084, 2.004], [0.0, 0.0, 2.004], [0.0, 5.667, 2.004], [0.0, 9.918, 4.007], [0.0, 4.25, 4.007], [2.004, 2.834, 4.007], [-2.004, 2.834, 4.007], [-2.004, 7.084, 6.011], [2.004, 7.084, 6.011], [0.0, 0.0, 6.011], [0.0, 5.667, 6.011], [-0.0, 4.223, 8.006], [-0.0, 9.908, 8.019], [1.998, 8.468, 8.064], [-1.998, 8.468, 8.066], [-0.002, 5.988, 9.63], [-0.001, 0.334, 9.663], [1.988, 7.191, 10.131], [-1.99, 7.192, 10.134], [0.004, 10.554, 12.77], [0.009, 5.384, 12.798], [-0.008, 2.318, 12.849], [-2.001, 5.141, 14.497], [2.013, 5.141, 14.496], [0.009, 0.823, 14.613], [-2.034, 7.975, 14.627], [0.009, 3.792, 14.631], [2.044, 7.975, 14.63], [0.008, 9.284, 14.684], [0.003, 6.668, 14.697], [1.99, 3.721, 16.576], [2.031, 6.561, 16.575], [-1.98, 3.722, 16.575], [-2.022, 6.561, 16.577], [0.004, 5.156, 16.611], [0.004, 10.793, 16.61], [0.005, 2.306, 16.632], [0.003, 7.976, 16.655], [2.008, 5.14, 18.612], [2.015, 7.974, 18.624], [0.004, 9.39, 18.596], [0.004, 3.728, 18.608], [-2.0, 5.14, 18.612], [0.004, 0.886, 18.608], [0.004, 6.559, 18.596], [-2.007, 7.974, 18.624], [2.006, 6.556, 20.617], [-2.002, 3.723, 20.617], [0.004, 10.806, 20.626], [0.004, 5.14, 20.626], [-1.998, 6.556, 20.617], [0.004, 2.306, 20.631], [0.004, 7.973, 20.629], [2.008, 3.723, 20.617], [2.007, 7.974, 22.641], [-2.0, 5.14, 22.64], [0.007, 0.89, 22.626], [0.007, 6.558, 22.626], [-2.0, 7.974, 22.641], [0.0, 3.724, 22.624], [0.0, 9.391, 22.625], [2.007, 5.14, 22.64]]}, "structure_relaxed_in_r2scan": {"lattice_angstrom": [[4.007, 5.667, 0.0], [-4.007, 5.667, 0.0], [-1.989, -1.872, 41.841]], "species": ["Cr", "Cr", "Cr", "Cr", "Cr", "Cr", "Cr", "Cr", "Cr", "Cr", "Cr", "Cr", "Cr", "Cr", "Cr", "Cr", "Se", "Se", "Se", "Se", "Se", "Se", "Zn", "Zn", "Zn", "Zn", "Se", "Se", "Se", "Se", "Zn", "Zn", "Se", "Se", "Zn", "Zn", "Se", "Se", "Zn", "Zn", "Se", "Se", "Zn", "Zn", "Se", "Se", "Zn", "Zn", "Se", "Se", "Zn", "Zn", "Se", "Se", "Zn", "Zn", "Se", "Se", "Zn", "Zn", "Zn", "Zn", "Se", "Se", "Se", "Se", "Se", "Cr", "Cr", "Cr", "Cr", "Cr", "Cr", "Cr", "Cr", "Cr", "Cr", "Cr", "Cr", "Cr", "Cr", "Cr", "Cr", "Cr", "Cr", "Cr", "Cr", "Cr", "Cr", "Cr", "Cr", "Cr", "Cr", "Cr", "Cr", "Cr", "Cr", "Cr", "Cr", "Cr", "Cr", "Cr", "Cr", "Cr", "Cr", "Cr", "Cr"], "cartesian_positions_angstrom": [[0.02, 8.434, -17.216], [0.021, 2.767, -17.216], [-0.041, 11.269, -17.215], [-0.04, 5.602, -17.215], [1.993, 7.017, -17.158], [-2.014, 7.019, -17.158], [-2.014, 4.185, -17.161], [1.993, 4.185, -17.163], [-0.011, 9.852, -15.213], [-0.01, 4.185, -15.213], [-0.011, 7.018, -15.2], [-0.011, 1.35, -15.201], [2.029, 8.434, -15.216], [-1.979, 8.436, -15.215], [1.959, 5.6, -15.214], [-2.049, 5.602, -15.215], [0.558, 8.441, -13.364], [0.557, 2.774, -13.364], [3.428, 5.595, -13.359], [-0.58, 5.595, -13.36], [-1.985, 7.174, -10.145], [2.022, 7.174, -10.145], [0.018, 6.03, -9.555], [0.018, 0.363, -9.555], [-1.997, 8.454, -8.076], [2.01, 8.454, -8.076], [0.008, 4.217, -7.992], [0.007, 9.884, -7.992], [-2.004, 7.084, -6.011], [2.004, 7.084, -6.011], [0.0, 0.0, -6.011], [0.0, 5.667, -6.011], [0.0, 9.918, -4.007], [0.0, 4.25, -4.007], [-2.004, 8.501, -4.007], [-2.004, 2.834, -4.007], [-2.004, 7.084, -2.004], [2.004, 7.084, -2.004], [0.0, 0.0, -2.004], [0.0, 5.667, -2.004], [0.0, 9.918, 0.0], [0.0, 4.25, 0.0], [-2.004, 8.501, 0.0], [-2.004, 2.834, 0.0], [-2.004, 7.084, 2.004], [2.004, 7.084, 2.004], [0.0, 0.0, 2.004], [0.0, 5.667, 2.004], [0.0, 9.918, 4.007], [0.0, 4.25, 4.007], [2.004, 2.834, 4.007], [-2.004, 2.834, 4.007], [-2.004, 7.084, 6.011], [2.004, 7.084, 6.011], [0.0, 0.0, 6.011], [0.0, 5.667, 6.011], [-0.0, 4.207, 7.981], [-0.0, 9.898, 7.998], [1.996, 8.459, 8.068], [-1.996, 8.458, 8.069], [-0.001, 5.982, 9.588], [0.0, 0.34, 9.619], [1.986, 7.175, 10.119], [-1.987, 7.176, 10.122], [0.003, 10.534, 12.84], [0.017, 5.415, 12.856], [-0.01, 2.326, 12.867], [-1.999, 5.146, 14.589], [2.009, 5.145, 14.585], [0.005, 0.873, 14.678], [-1.991, 7.981, 14.677], [0.005, 3.753, 14.695], [2.0, 7.979, 14.677], [0.004, 9.327, 14.791], [0.006, 6.634, 14.796], [1.993, 3.73, 16.611], [2.027, 6.562, 16.61], [-1.986, 3.731, 16.614], [-2.014, 6.561, 16.611], [0.005, 5.168, 16.654], [0.006, 10.792, 16.651], [0.004, 2.312, 16.673], [0.004, 7.981, 16.719], [2.009, 5.146, 18.653], [2.013, 7.98, 18.671], [0.001, 9.398, 18.638], [0.002, 3.726, 18.636], [-1.999, 5.146, 18.652], [0.008, 0.898, 18.636], [0.008, 6.561, 18.638], [-2.004, 7.98, 18.672], [2.013, 6.562, 20.636], [-2.003, 3.73, 20.634], [0.004, 10.815, 20.66], [0.005, 5.144, 20.66], [-1.994, 6.562, 20.634], [0.005, 2.312, 20.668], [0.005, 7.98, 20.669], [2.003, 3.73, 20.636], [2.007, 7.98, 22.667], [-1.999, 5.146, 22.666], [0.014, 0.895, 22.637], [0.014, 6.564, 22.638], [-1.997, 7.979, 22.667], [-0.005, 3.73, 22.637], [-0.004, 9.395, 22.638], [2.008, 5.146, 22.668]]}}, {"contact_face": "(110)", "contact_strains_percent": [0.1, 0.1], "area_angstrom2": 68.1, "formula": "Cr84Se43Zn35", "electron_barrier_eV": 0.62, "hole_barrier_eV": 1.67, "interface_energy_J_per_m2": 1.71, "rough_electron_barriers_at_the_semiconductors_upper_and_lower_faces_from_the_field_in_its_middle_eV": [0.92, 0.32], "k_mesh": [4, 4, 1], "largest_force_eV_per_angstrom": 0.08, "relaxation_settled": true, "thickest_mixed_layer_angstrom": 0.0, "contact_atoms": 84, "contact_atoms_over_3.6_angstrom_from_the_semiconductors": 60, "structure_from_the_learned_potential": {"lattice_angstrom": [[4.007, 5.667, 0.0], [-8.015, 5.667, 0.0], [2.731, -3.633, 41.601]], "species": ["Cr", "Cr", "Cr", "Cr", "Cr", "Cr", "Cr", "Cr", "Cr", "Cr", "Cr", "Cr", "Cr", "Cr", "Cr", "Cr", "Cr", "Cr", "Cr", "Cr", "Cr", "Cr", "Cr", "Cr", "Se", "Se", "Se", "Se", "Se", "Zn", "Zn", "Se", "Zn", "Se", "Se", "Zn", "Zn", "Zn", "Zn", "Se", "Zn", "Se", "Se", "Se", "Se", "Se", "Zn", "Zn", "Zn", "Se", "Se", "Se", "Zn", "Zn", "Zn", "Se", "Se", "Se", "Zn", "Zn", "Zn", "Se", "Se", "Se", "Zn", "Zn", "Zn", "Se", "Se", "Se", "Zn", "Zn", "Zn", "Se", "Se", "Se", "Zn", "Zn", "Zn", "Se", "Se", "Se", "Zn", "Zn", "Zn", "Se", "Se", "Se", "Zn", "Zn", "Zn", "Zn", "Zn", "Zn", "Se", "Se", "Se", "Se", "Se", "Se", "Se", "Se", "Cr", "Cr", "Cr", "Cr", "Cr", "Cr", "Cr", "Cr", "Cr", "Cr", "Cr", "Cr", "Cr", "Cr", "Cr", "Cr", "Cr", "Cr", "Cr", "Cr", "Cr", "Cr", "Cr", "Cr", "Cr", "Cr", "Cr", "Cr", "Cr", "Cr", "Cr", "Cr", "Cr", "Cr", "Cr", "Cr", "Cr", "Cr", "Cr", "Cr", "Cr", "Cr", "Cr", "Cr", "Cr", "Cr", "Cr", "Cr", "Cr", "Cr", "Cr", "Cr", "Cr", "Cr", "Cr", "Cr", "Cr", "Cr", "Cr", "Cr"], "cartesian_positions_angstrom": [[-6.051, 8.086, -16.517], [-3.349, 9.014, -16.49], [-1.391, 7.612, -16.442], [-2.685, 2.88, -16.436], [-0.005, 3.844, -16.426], [0.651, 6.187, -16.43], [2.656, 4.79, -16.424], [-2.012, 5.233, -16.415], [-6.697, 5.688, -16.44], [-4.676, 4.305, -16.424], [-4.033, 6.644, -16.428], [-0.708, 1.467, -16.395], [-4.757, 8.538, -14.55], [-0.054, 8.028, -14.549], [-5.416, 6.286, -14.522], [1.35, 4.262, -14.458], [-0.706, 5.773, -14.443], [0.673, 1.886, -14.509], [-3.99, 10.787, -14.464], [-2.732, 7.162, -14.454], [-1.279, 3.455, -14.371], [-3.315, 4.739, -14.377], [-1.941, 9.514, -14.371], [1.993, 6.722, -14.332], [-2.808, 2.878, -12.655], [-3.496, 8.912, -12.626], [-0.336, 0.798, -12.613], [0.048, 4.588, -12.464], [-4.765, 5.233, -12.529], [-6.079, 8.043, -12.368], [-1.284, 7.28, -12.363], [-1.934, 6.96, -10.054], [-4.089, 5.787, -10.09], [-6.005, 7.311, -10.014], [1.913, 7.099, -9.901], [-0.023, 0.352, -9.719], [0.08, 5.575, -9.907], [-1.952, 8.483, -8.029], [-2.094, 2.822, -7.967], [-4.041, 4.318, -8.12], [-5.985, 8.6, -7.917], [-3.938, 9.923, -8.063], [-0.048, 4.178, -7.972], [-2.004, 7.084, -6.011], [-6.011, 7.084, -6.011], [-2.004, 1.417, -6.011], [-4.007, 5.667, -6.011], [-8.014, 5.667, -6.011], [0.0, 5.667, -6.011], [-4.007, 4.25, -4.007], [-4.007, 9.918, -4.007], [0.0, 4.25, -4.007], [-2.004, 8.501, -4.007], [-6.011, 8.501, -4.007], [-2.004, 2.834, -4.007], [-2.004, 7.084, -2.004], [-6.011, 7.084, -2.004], [-2.004, 1.417, -2.004], [-4.007, 5.667, -2.004], [-8.014, 5.667, -2.004], [0.0, 5.667, -2.004], [-4.007, 4.25, 0.0], [-4.007, 9.918, 0.0], [0.0, 4.25, 0.0], [-2.004, 8.501, 0.0], [-6.011, 8.501, 0.0], [-2.004, 2.834, 0.0], [-2.004, 7.084, 2.004], [-6.011, 7.084, 2.004], [-2.004, 1.417, 2.004], [-4.007, 5.667, 2.004], [-8.014, 5.667, 2.004], [0.0, 5.667, 2.004], [-4.007, 4.25, 4.007], [-4.007, 9.918, 4.007], [0.0, 4.25, 4.007], [-2.004, 8.501, 4.007], [-6.011, 8.501, 4.007], [-2.004, 2.834, 4.007], [-2.004, 7.084, 6.011], [-6.011, 7.084, 6.011], [-2.004, 1.417, 6.011], [-4.007, 5.667, 6.011], [-8.014, 5.667, 6.011], [0.0, 5.667, 6.011], [-4.001, 9.893, 8.0], [-4.006, 4.214, 8.004], [-0.009, 4.235, 8.012], [-6.014, 8.482, 8.053], [-2.004, 8.454, 8.085], [-2.001, 2.786, 8.085], [-4.006, 6.04, 9.551], [0.008, 0.369, 9.564], [-0.009, 6.038, 9.595], [-6.002, 7.196, 10.112], [2.012, 7.168, 10.169], [-2.015, 7.183, 10.175], [-4.879, 5.558, 13.231], [-0.678, 4.952, 13.263], [-4.101, 9.614, 13.279], [0.443, 1.791, 13.28], [0.16, 7.985, 13.32], [-6.711, 5.446, 14.872], [0.745, 5.886, 15.007], [-5.916, 7.762, 14.994], [-4.613, 3.954, 15.038], [0.061, 3.492, 15.038], [-1.35, 7.283, 15.069], [2.645, 4.56, 15.161], [-3.218, 8.587, 15.188], [-3.906, 6.312, 15.19], [-1.98, 4.91, 15.212], [-0.712, 1.184, 15.222], [-2.591, 2.586, 15.255], [-1.955, 9.191, 17.051], [0.735, 1.607, 17.06], [1.372, 3.983, 17.067], [-0.625, 5.39, 17.089], [-5.306, 5.863, 17.074], [0.049, 7.75, 17.101], [-3.966, 10.59, 17.092], [-4.622, 8.234, 17.096], [-3.313, 4.451, 17.158], [-1.273, 3.047, 17.168], [2.038, 6.348, 17.178], [-2.616, 6.794, 17.181], [2.719, 4.441, 19.122], [-5.968, 7.752, 19.105], [-6.635, 5.397, 19.102], [0.716, 5.865, 19.121], [0.047, 3.498, 19.107], [-0.62, 1.136, 19.126], [-1.298, 7.284, 19.116], [-1.957, 4.916, 19.156], [-2.634, 2.565, 19.152], [-3.303, 8.709, 19.119], [-3.968, 6.344, 19.124], [-4.635, 3.979, 19.114], [1.38, 3.968, 21.132], [0.712, 1.61, 21.13], [-3.964, 10.587, 21.136], [-0.625, 5.391, 21.133], [-1.291, 3.023, 21.143], [2.047, 6.328, 21.136], [-2.632, 6.816, 21.14], [-3.302, 4.453, 21.139], [0.039, 7.755, 21.136], [-4.635, 8.228, 21.133], [-5.304, 5.868, 21.133], [-1.965, 9.175, 21.13], [0.049, 3.491, 23.142], [-0.625, 1.135, 23.154], [2.716, 4.446, 23.146], [-1.966, 4.918, 23.144], [-2.627, 2.544, 23.135], [0.706, 5.858, 23.136], [-3.975, 6.351, 23.139], [-4.636, 3.977, 23.148], [-1.302, 7.291, 23.145], [-5.97, 7.752, 23.157], [-6.639, 5.387, 23.15], [-3.299, 8.7, 23.152]]}, "structure_relaxed_in_r2scan": {"lattice_angstrom": [[4.007, 5.667, 0.0], [-8.015, 5.667, 0.0], [2.752, -3.653, 41.608]], "species": ["Cr", "Cr", "Cr", "Cr", "Cr", "Cr", "Cr", "Cr", "Cr", "Cr", "Cr", "Cr", "Cr", "Cr", "Cr", "Cr", "Cr", "Cr", "Cr", "Cr", "Cr", "Cr", "Cr", "Cr", "Se", "Se", "Se", "Se", "Se", "Zn", "Zn", "Se", "Zn", "Se", "Se", "Zn", "Zn", "Zn", "Zn", "Se", "Zn", "Se", "Se", "Se", "Se", "Se", "Zn", "Zn", "Zn", "Se", "Se", "Se", "Zn", "Zn", "Zn", "Se", "Se", "Se", "Zn", "Zn", "Zn", "Se", "Se", "Se", "Zn", "Zn", "Zn", "Se", "Se", "Se", "Zn", "Zn", "Zn", "Se", "Se", "Se", "Zn", "Zn", "Zn", "Se", "Se", "Se", "Zn", "Zn", "Zn", "Se", "Se", "Se", "Zn", "Zn", "Zn", "Zn", "Zn", "Zn", "Se", "Se", "Se", "Se", "Se", "Se", "Se", "Se", "Cr", "Cr", "Cr", "Cr", "Cr", "Cr", "Cr", "Cr", "Cr", "Cr", "Cr", "Cr", "Cr", "Cr", "Cr", "Cr", "Cr", "Cr", "Cr", "Cr", "Cr", "Cr", "Cr", "Cr", "Cr", "Cr", "Cr", "Cr", "Cr", "Cr", "Cr", "Cr", "Cr", "Cr", "Cr", "Cr", "Cr", "Cr", "Cr", "Cr", "Cr", "Cr", "Cr", "Cr", "Cr", "Cr", "Cr", "Cr", "Cr", "Cr", "Cr", "Cr", "Cr", "Cr", "Cr", "Cr", "Cr", "Cr", "Cr", "Cr"], "cartesian_positions_angstrom": [[-6.06, 8.107, -16.533], [-3.371, 9.024, -16.512], [-1.408, 7.625, -16.465], [-2.696, 2.888, -16.47], [-0.005, 3.859, -16.437], [0.641, 6.199, -16.476], [2.645, 4.808, -16.458], [-2.02, 5.253, -16.437], [-6.703, 5.704, -16.447], [-4.69, 4.325, -16.464], [-4.03, 6.66, -16.462], [-0.706, 1.484, -16.412], [-4.754, 8.567, -14.587], [-0.026, 8.061, -14.598], [-5.398, 6.282, -14.564], [1.314, 4.307, -14.513], [-0.701, 5.792, -14.485], [0.642, 1.893, -14.511], [-3.994, 10.84, -14.512], [-2.708, 7.147, -14.503], [-1.352, 3.468, -14.416], [-3.331, 4.796, -14.427], [-1.964, 9.541, -14.39], [2.024, 6.697, -14.375], [-2.848, 2.826, -12.656], [-3.502, 8.865, -12.626], [-0.327, 0.795, -12.599], [-0.007, 4.547, -12.486], [-4.81, 5.214, -12.546], [-6.074, 8.083, -12.42], [-1.276, 7.267, -12.427], [-1.932, 6.967, -10.073], [-4.088, 5.801, -10.089], [-5.998, 7.33, -10.028], [1.916, 7.06, -9.874], [0.006, 0.347, -9.732], [0.052, 5.578, -9.878], [-1.948, 8.462, -8.058], [-2.105, 2.82, -7.981], [-4.043, 4.315, -8.108], [-5.974, 8.591, -7.937], [-3.929, 9.923, -8.046], [-0.046, 4.163, -7.944], [-2.004, 7.084, -6.011], [-6.011, 7.084, -6.011], [-2.004, 1.417, -6.011], [-4.007, 5.667, -6.011], [-8.014, 5.667, -6.011], [0.0, 5.667, -6.011], [-4.007, 4.25, -4.007], [-4.007, 9.918, -4.007], [0.0, 4.25, -4.007], [-2.004, 8.501, -4.007], [-6.011, 8.501, -4.007], [-2.004, 2.834, -4.007], [-2.004, 7.084, -2.004], [-6.011, 7.084, -2.004], [-2.004, 1.417, -2.004], [-4.007, 5.667, -2.004], [-8.014, 5.667, -2.004], [0.0, 5.667, -2.004], [-4.007, 4.25, 0.0], [-4.007, 9.918, 0.0], [0.0, 4.25, 0.0], [-2.004, 8.501, 0.0], [-6.011, 8.501, 0.0], [-2.004, 2.834, 0.0], [-2.004, 7.084, 2.004], [-6.011, 7.084, 2.004], [-2.004, 1.417, 2.004], [-4.007, 5.667, 2.004], [-8.014, 5.667, 2.004], [0.0, 5.667, 2.004], [-4.007, 4.25, 4.007], [-4.007, 9.918, 4.007], [0.0, 4.25, 4.007], [-2.004, 8.501, 4.007], [-6.011, 8.501, 4.007], [-2.004, 2.834, 4.007], [-2.004, 7.084, 6.011], [-6.011, 7.084, 6.011], [-2.004, 1.417, 6.011], [-4.007, 5.667, 6.011], [-8.014, 5.667, 6.011], [0.0, 5.667, 6.011], [-4.008, 9.887, 7.984], [-4.01, 4.211, 7.99], [-0.014, 4.231, 7.996], [-6.022, 8.478, 8.064], [-2.01, 8.45, 8.098], [-2.007, 2.78, 8.099], [-4.01, 6.034, 9.549], [-0.002, 0.366, 9.554], [-0.014, 6.037, 9.584], [-6.012, 7.189, 10.106], [2.003, 7.164, 10.165], [-2.02, 7.18, 10.168], [-4.927, 5.688, 13.286], [-0.664, 5.064, 13.33], [-4.051, 9.648, 13.301], [0.364, 1.92, 13.305], [0.071, 8.155, 13.328], [-6.675, 5.35, 14.985], [0.804, 5.836, 15.116], [-5.933, 7.751, 15.044], [-4.658, 3.986, 15.119], [0.072, 3.504, 15.119], [-1.354, 7.276, 15.093], [2.679, 4.526, 15.207], [-3.24, 8.555, 15.225], [-3.9, 6.306, 15.247], [-1.991, 4.903, 15.248], [-0.707, 1.162, 15.224], [-2.584, 2.559, 15.234], [-1.953, 9.18, 17.086], [0.732, 1.592, 17.073], [1.381, 3.957, 17.111], [-0.622, 5.388, 17.104], [-5.297, 5.872, 17.118], [0.045, 7.743, 17.1], [-3.966, 10.58, 17.116], [-4.619, 8.221, 17.123], [-3.312, 4.426, 17.172], [-1.269, 3.034, 17.174], [2.036, 6.331, 17.192], [-2.596, 6.79, 17.212], [2.724, 4.435, 19.143], [-5.96, 7.748, 19.133], [-6.634, 5.384, 19.114], [0.722, 5.855, 19.131], [0.054, 3.487, 19.112], [-0.615, 1.132, 19.147], [-1.291, 7.277, 19.126], [-1.955, 4.904, 19.167], [-2.622, 2.554, 19.16], [-3.293, 8.699, 19.148], [-3.964, 6.333, 19.14], [-4.626, 3.972, 19.124], [1.392, 3.965, 21.145], [0.719, 1.603, 21.133], [-3.955, 10.584, 21.145], [-0.617, 5.385, 21.136], [-1.282, 3.022, 21.15], [2.054, 6.321, 21.132], [-2.62, 6.803, 21.143], [-3.299, 4.445, 21.133], [0.051, 7.746, 21.14], [-4.625, 8.219, 21.136], [-5.298, 5.856, 21.144], [-1.959, 9.167, 21.134], [0.059, 3.481, 23.14], [-0.615, 1.128, 23.151], [2.724, 4.444, 23.134], [-1.951, 4.916, 23.147], [-2.619, 2.547, 23.118], [0.724, 5.859, 23.142], [-3.961, 6.336, 23.126], [-4.626, 3.963, 23.151], [-1.292, 7.285, 23.143], [-5.958, 7.748, 23.159], [-6.623, 5.382, 23.158], [-3.29, 8.689, 23.142]]}}], "notes_on_the_results": {"notes": ["in cells 1 and 2 the two interfaces together are rich in the semiconductor's anions, as the search could choose among a face's endings and add atoms; a real contact with fewer to draw on could have another barrier", "the search could add or remove atoms at the chemical potentials given, as if from a reservoir, and the interface energy includes what that gained; had the two crystals been their only source, with pure elements left over, the same cells would give 2.50 J/m², or less if those elements reacted in turn", "the calculated gap is 0.2 to 0.4 eV narrower than the measured one"]}, "run_times": ["structure search with the learned potential PET-MAD, 4 runs (105 to 162 atoms): 443 to 878 s each on 16 vCPUs (AMD EPYC, Intel Xeon).", "r²SCAN relaxation in our DFT code, 2 runs (107 to 162 atoms): 166 to 504 s each on 16 vCPUs (AMD EPYC).", "r²SCAN single point in our DFT code (107 atoms): 478 s on 16 vCPUs (AMD EPYC).", "r²SCAN single point in our DFT code (162 atoms): 203 s on 60 vCPUs (Intel Xeon)."]}